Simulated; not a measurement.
{"property": "adsorption energy beyond DFT", "adsorbate": "pyridine", "adsorbate_name": "pyridine", "adsorbate_formula": "C5H5N", "surface": "bare Mo(110)", "series": ["Adsorption of aromatic rings on bare Mo(110), changing the ring", "Adsorption of pyridine on the close-packed faces of bare metals, changing the metal", "Adsorption of pyridine on the metals, nitrides and oxides that meet in selective deposition, changing the surface"], "definition": "The energy of the slab with one adsorbate, less those of the relaxed clean slab and the free adsorbate, so that a negative one means binding. It has no zero-point, thermal or spin–orbit term.", "slab": "The slab was cut from the bulk crystal, with 4 atomic layers. The lowest 2 are held at the bulk's places. Its cell has 64 Mo, and one adsorbate on one side, which is 0.89 per nm².", "structures": "A value beyond DFT is from single points on r²SCAN+rVV10's lattice and structures, and not at its own minimum. The structure with the adsorbate is the lowest found in which it stays whole, from poses that learned potentials proposed. Its N is bonded to 1 Mo of the surface; 3 of its C are each bonded to 1 Mo of the surface; 1 of its C is bonded to 2 Mo of the surface.", "methods": {"RPA": "Exact exchange and the RPA's correlation on PBEsol's orbitals, with PAW, cutoffs of 570 eV for the orbitals and 200 eV for the response, and the DFT code's own corrections for that cutoff and for the mesh. It takes the whole slab, without spin, in a cell 22 Å high, with a shifted 2×2 mesh, and the free adsorbate in a box. The slab has Fermi–Dirac smearing of 0.1 eV.", "the functionals": "Plane-wave PAW DFT, with a dipole correction and Gaussian smearing of 0.2 eV, extrapolated to none. r²SCAN+rVV10 relaxed the slabs at a cutoff of 570 eV with a Γ-centred 3×3 mesh. rev-vdW-DF2 and vdW-DF2 each relaxed the lowest structure and its references again, with no search of its own (so a looser form may be lower in it) and with the slab scaled to its own lattice, at 510 eV (570 for vdW-DF2). The free adsorbate is in a box, at Γ with 0.01 eV of smearing, relaxed from a conformer that the learned potential OrbMol chose. The DFT code's cutoffs are the middle of a smooth edge, and its single points have its search for lower electronic states. The slab's runs have no spin."}, "known_errors": {"beyond DFT": "This sort of face and adsorbate is unchecked against measurements. Against 16 measured energies of NH₃ and small organic molecules on Cu, Ag, Au and Pt, RPA erred by 0.12 eV (18%) on average, and missed our marks for changes between like cases; r²SCAN+rVV10 erred by 0.22 eV (31%) in the same cases. In tests of convergence alone, a finer mesh or a higher response cutoff moved the RPA by 0.01 eV (1%) on average.", "the functionals": "Against 16 measured energies of NH₃ and small organic molecules on Cu, Ag, Au and Pt, r²SCAN+rVV10 failed our check. It missed them by 0.22 eV on average (31% of their mean), always binding too strongly, and changes between like cases by 0.22 eV (42%). The other methods' errors in the energies were 11% in rev-vdW-DF2, 34% in vdW-DF2 and 55% in RPBE (4 cases). Against the RPA on its own structures, on Cu, Ru, Mo and TiN, r²SCAN+rVV10 bound molecules more strongly by 0.42 eV on average (44%, in 38 cases), and atoms and radicals by 0.45 eV (12%, in 17). rev-vdW-DF2 did so by 21% and 13%. In 70 random cases, two searches that were at least as thorough as this one differed by over 0.05 eV in five (by up to 1.2 eV, or about 50%), and in a sixth only one of them found a minimum with the molecule whole. So a lower structure is missed in a few per cent or more. In 25 cases, 1.3 to 2 times the area moved the energy by 0.02 eV on average (1%), and 0.19 at most. On ten metallic faces two more held layers moved CO's and O's energies by 0.06 eV on average (2%), and by 0.13 at most."}, "adsorption_energy_eV": {"RPA": -2.6, "r²SCAN+rVV10": -3.17, "rev-vdW-DF2": -2.86, "vdW-DF2": -1.2}, "agreement": "All the methods agree on the sign.", "structure": {"about": "In Å, from the slab's nearest atom, with z along the outward normal.", "cell_ang": [[10.891, 0.0, 0.0], [-3.63, 10.268, 0.0], [0.0, 0.0, 28.0]], "adsorbate": ["C -0.58 -3.07 2.14", "C -1.75 -2.25 2.16", "C -1.56 -0.85 1.84", "N -0.32 -0.21 2.04", "C 0.79 -1.02 2.10", "C 0.73 -2.45 2.22", "H -0.67 -4.10 2.50", "H -2.66 -2.58 2.65", "H -2.41 -0.18 2.10", "H 1.70 -0.52 2.45", "H 1.53 -2.97 2.74"], "nearest_atoms_of_the_slab": ["Mo 0.00 0.00 0.00", "Mo 0.94 -2.61 0.04", "Mo -1.82 -2.58 -0.01", "Mo -2.79 0.02 -0.10", "Mo 2.72 -0.02 -0.10", "Mo -0.90 -5.16 -0.10", "Mo -4.56 -2.58 -0.11", "Mo -0.92 2.57 -0.11", "Mo 3.65 -2.59 -0.11", "Mo 1.83 -5.17 -0.12", "Mo -3.64 2.55 -0.10", "Mo -5.45 -0.01 -0.10", "Mo -3.64 -5.14 -0.12"]}, "run_times": ["the RPA on PBEsol's orbitals, in the DFT code, 2 runs (64 to 75 atoms): 167 to 181 s each on one H200.", "the RPA on PBEsol's orbitals, for the free adsorbate, in the DFT code (11 atoms): 29 s on one H200."]}